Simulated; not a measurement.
{"formula": "Cu2HgI5", "space_group": "P1", "property": "magnetic ground state among collinear orders", "method": {"name": "r²SCAN+rVV10", "program": "dft", "known_error": "On oxides and halides that come out as metals without a U in our tests, it told rightly whether a magnet has a net moment or is an antiferromagnet in 25 of 44, and gave moments to 32 of 38 that have no magnetic order. Its competing phases and elements may have used any of our builds. Put on one zero, their energies agreed within 0.13 meV per atom in nine of ten, but about one magnetic run in fifty ended in another state."}, "notes": ["The moments are spins alone, and a site's is that within a sphere whose radius is about 0.4 of its atom's shortest bond.", "A label such as Cu1 counts that element's sites, in the structure's order.", "The values with spin–orbit coupling rest on a further run, with no atom moved and the spins started along c. All the others leave it out.", "r²SCAN binds monovalent Cu in halides too weakly against divalent Cu and the metal, by 0.3 to 0.5 eV for each Cu atom in our tests against measurement. So it makes the real CuCl, CuBr and CuI unstable, and halides with less Cu too stable.", "Without a U, r²SCAN+rVV10 can turn an insulating oxide or halide with moments into a metal.", "r²SCAN+rVV10 can give a metal moments that are too large, or that the real one lacks, and can choose the wrong order."], "caution": "Some of these results are doubtful; see the notes after them.", "values": {"magnetic_order": "antiferromagnetic", "kind_of_order_is_decided_in_this_method": false, "net_moment_μB_per_formula_unit": 0.0, "site_moments_μB": {"Cu1": [0.1, -0.1], "Cu2": [0.26, -0.26], "I2": [0.06, -0.06], "I5": [0.03, -0.03], "I4": [0.04, -0.04], "I3": [0.05, -0.05]}, "with_spin_orbit": {"sizes_of_spin_moments_μB": {"Cu": {"from": 0.07, "to": 0.22}}}, "without_it_on_the_same_k_points": {"sizes_of_spin_moments_μB": {"Cu": {"from": 0.1, "to": 0.26}}}, "list_of_orders": [{"order": "the ground state's order (spins opposed in none of the Cu2–Cu2 pairs at 6.24 Å and all at 6.91 Å)", "energy_meV_per_magnetic_atom": -43}, {"order": "parallel spins", "energy_meV_per_magnetic_atom": -41}, {"order": "spins opposed in all of the Cu1–Cu2 pairs at 6.13 Å, none of the Cu2–Cu2 pairs at 6.24 Å and none at 6.91 Å", "energy_meV_per_magnetic_atom": -39}, {"order": "no moments", "energy_meV_per_magnetic_atom": 0}]}, "structure": {"cell": {"a": 6.907, "b": 6.238, "c": 7.856, "alpha": 114.93, "beta": 85.3, "gamma": 116.29}, "sites": [["Cu", "1a", 0, 0, 0], ["Cu", "1a", 0.3573, 0.7561, 0.8338], ["Hg", "1a", 0.3763, 0.8158, 0.2987], ["I", "1a", 0.0805, 0.9979, 0.3158], ["I", "1a", -0.0361, 0.5887, 0.7103], ["I", "1a", 0.3176, 0.3761, 0.928], ["I", "1a", 0.5773, 0.7651, 0.5505], ["I", "1a", 0.6882, 1.1384, 0.093]], "relaxed_in": "r²SCAN+rVV10", "starting_structure": "a calculated one from the Alexandria database"}, "ground_state": {"method": "r²SCAN+rVV10", "program": "dft", "energy_above_hull_meV_per_atom": 74}, "notes_on_the_results": {"notes": ["By their coarse meshes of k-points, the list's energies can be several meV off.", "The crystal's relaxation moved far from the starting structure.", "The magnetic order is undecided, since the lowest states are too close to rank with confidence. One of them has a net moment of 1.0 μB per formula unit, and the values are for another. Spins are parallel out to 6.24 Å, and opposed in all of the Cu2–Cu2 pairs at 6.91 Å and in all at 6.96 Å. The spins form alternating (1 0 −1) layers, 5.0 Å apart.", "This is the lowest state found from 22 collinear starts. The list's distances and energies, per magnetic atom, are from rougher runs with fewer k-points, on the structure relaxed from parallel spins. With the full k-points, and relaxed only where that promised a gain, this state lies 1.4 meV per magnetic atom below parallel spins. Relaxing this order promised next to no gain, so its structure is the one to which the parallel start relaxed. The list leaves out further states, from −35 up. The atoms that count as magnetic here are half of the Cu.", "Spin–orbit coupling takes the ground state's density of states at the Fermi level from 0.35 to 0.49 per eV per atom."]}}